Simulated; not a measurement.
{"formula": "Sr2CaRh4Sn3", "space_group": "P-4m2", "property": "Bader charges", "method": {"name": "r²SCAN, with Bader's analysis of the density", "program": "our DFT code", "known_error": "In our tests on over 100 crystals, our DFT code's and VASP's mean charges of an element differed by 0.01 e in the median, and by about 0.3 e at most, in perchlorates, where our DFT code's match a calculation with all the electrons."}, "notes": ["Sites are numbered by element in the order of the structure's list, and are given only where an element's atoms differ by 0.05 e or more.", "A Bader charge is not an oxidation state: in a salt it's usually smaller, and in an alloy it also counts how the atoms share the space.", "Our own script averages the atoms' charges, and gives any maximum of the density on a bond between two like atoms of a non-metal or metalloid to those atoms.", "Electrons between the atoms, as in an electride, count as an atom's unless the density has a maximum there.", "The values leave out spin–orbit coupling."], "values": {"mean_charges_e": {"Sr": 1.41, "Ca": 1.25, "Rh": -1.04, "Sn": 0.03}, "charges_of_unlike_sites_e": {"Rh1": -0.78, "Rh2": -0.79, "Rh3": -1.3, "Sn1": -0.24, "Sn2": 0.17}, "mean_basin_volumes_Å3": {"Sr": 19.4, "Ca": 13.2, "Rh": 25.6, "Sn": 24.2}}, "structure": {"cell": {"a": 4.49, "c": 11.271}, "sites": [["Sr", "2g", 0, 0.5, 0.2622], ["Ca", "1a", 0, 0, 0], ["Rh", "1c", 0.5, 0.5, 0.5], ["Rh", "1d", 0, 0, 0.5], ["Rh", "2g", 0, 0.5, 0.8563], ["Sn", "1b", 0.5, 0.5, 0], ["Sn", "2g", 0, 0.5, 0.6213]], "relaxed_in": "r²SCAN", "starting_structure": "a calculated one from the Alexandria database"}, "ground_state": {"method": "r²SCAN", "program": "our DFT code", "energy_above_hull_meV_per_atom": 22, "magnetic_order": "none"}, "run_times": {"this_property": ["Our DFT code, r²SCAN single point with Bader charges (10 atoms, 384 k-points): 51 s on 4 vCPUs (AMD EPYC)."]}}